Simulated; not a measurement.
{"formula": "MnPS3", "space_group": "C2/m", "property": "quasiparticle band gap", "method": {"name": "G₀W₀ from r²SCAN, without phonons or spin–orbit coupling, but for the values that name the coupling", "program": "VASP 6.6.1", "known_error": "In our tests on 16 magnetic insulators of 3d metals, G₀W₀ from r²SCAN missed the measured gap, mostly an optical one, by 0.35 eV on average and by 1.1 at worst, and was usually too narrow."}, "notes": ["Excitations within a partly filled d shell can absorb light far below this gap.", "VASP gives the quasiparticle levels, in the ground state's magnetic order, and our own scripts extrapolate them in k-points and basis and interpolate them between k-points.", "Coordinates of k are in the reciprocal axes of the conventional cell.", "The remaining notes are on the crystal's structure and ground state.", "r²SCAN+rVV10 can choose the wrong magnetic order, or give one to a crystal that really has none."], "structure": {"cell": {"a": 6.03, "b": 10.45, "c": 6.781, "beta": 107.02}, "sites": [["Mn", "4g", 0, 0.1673, 0], ["P", "4i", 0.4438, 0, 0.8305], ["S", "4i", 0.2558, 0, 0.248], ["S", "8j", 0.2449, 0.3373, 0.2497]], "relaxed_in": "r²SCAN+rVV10", "starting_structure": "a calculated one from the Materials Project"}, "values": {"band_gap_eV": 3.12, "gap_type": "indirect, but nearly direct", "valence_top_at": "near k = (0.4, 1, −0.31)", "conduction_bottom_at": "near k = (0.65, 0, −0.45)", "least_direct_gap_eV": 3.19, "least_direct_gap_at": "near k = (0.34, 1, −0.34)", "numerical_error_eV": 0.08, "band_gap_with_spin_orbit_eV": 3.12, "band_gap_in_r²SCAN_eV": 1.87, "quasiparticle_weight_at_valence_top": 0.75, "quasiparticle_weight_at_conduction_bottom": 0.74}, "measured": ["Measured: band gap 3.0 eV (monoclinic).", "Measured: band gap 3.0 eV.", "Measured: optical gap 3.0 eV (monoclinic)."], "ground_state": {"method": "r²SCAN+rVV10", "program": "our DFT code", "energy_above_hull_meV_per_atom": 0, "band_gap_eV": 1.88, "magnetic_order": "antiferromagnetic"}, "notes_on_the_results": {"notes": ["At their nearest, the two edges' k-points lie 0.25 Å⁻¹ apart.", "By their charge within the atoms' spheres, at the nearest k-points that were calculated, the states at the top are 35% S p and 31% Mn d, and those at the bottom 39% Mn d. In these runs r²SCAN's own gap is 1.87 eV. The electrons' permittivity ε∞, in the RPA on r²SCAN's orbitals, is 5.3 on the finest mesh, and 5.6 on the one before. The quasiparticles' weights Z are 0.75 at the top and 0.74 at the bottom.", "Convergence: meshes of 3, 8 and 18 k-points, with the screening and the empty bands cut off at 100 eV, put the two edge states 3.24 eV apart. Extrapolating the mesh changes that by 0.00 eV, and extrapolating the basis by −0.11 eV. These steps are numerical, and only their sum is G₀W₀'s gap. The basis's effect was found on a coarse mesh, with cutoffs of up to 390 eV, and carried to these states by a fit on their orbitals. The gap's numerical error is about ±0.08 eV, mostly from the basis.", "With spin–orbit coupling and the spins along c, the gap is 3.12 eV. The shifts are those of like states in self-consistent r²SCAN+U, at the edges' k-points and others near them in energy. That run has a U of 4 eV, starts from the collinear filling of the d orbitals, and tries no other."]}, "run_times": {"this_property": ["Our DFT code, r²SCAN+rVV10 single point with band energies (10 atoms, 180 k-points, bands at 7 k-points, spin-polarised): 12 s on 16 vCPUs (Intel Xeon)."]}}